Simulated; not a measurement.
{"formula": "MnCrO4", "space_group": "Cmcm", "property": "refractive index and optical absorption", "method": {"name": "r²SCAN+U by independent particles, moved to HSE06's gap, without excitons, local fields, phonons or spin–orbit coupling", "program": "dft", "known_error": "We have no test on magnets, and in our tests on 54 other crystals with direct gaps over 1.2 eV, it missed the refractive index measured below the gap by 3% on average."}, "notes": ["The onsets share the error of HSE06's gap. In our tests on 44 magnetic insulators of 3d metals, HSE06 missed the measured gap, mostly an edge of absorption, by 0.7 eV on average, and was usually too wide.", "Coordinates of k are in the reciprocal axes of the conventional cell.", "The remaining notes are on the crystal's structure and ground state.", "A real form can lie above another if it is made at high pressure or temperature. DFT can also misrank two forms, as r²SCAN puts rutile above anatase, and hcp Co above bcc.", "In our tests on oxides, the gap in r²SCAN with a U missed measured ones by 0.5 eV on average, and was about as often too wide as too narrow.", "r²SCAN+U can choose the wrong magnetic order, or give one to a crystal that really has none."], "caution": "Some of these results are doubtful; see the notes after them.", "values": {"refractive_index_at_long_wavelengths": 2.51, "electronic_permittivity": 6.29, "refractive_index_at_589_nm": 2.95, "refractive_index_at_589_nm_by_polarisation": {"along a": 3.11, "along b": 2.97, "along c": 2.79}, "birefringence_at_long_wavelengths": 0.175, "birefringence_at_589_nm": 0.317, "abbe_number": null, "onset_of_direct_absorption_at_1_per_μm_eV": 1.47, "onset_above_band_gap_eV": 0.06, "onset_of_direct_absorption_at_10_per_μm_eV": 2.0, "direct_absorption_at_589_nm_per_μm": 14, "efficiency_of_an_ideal_solar_cell_0.5_μm_thick_by_direct_absorption_percent": 30.1}, "structure": {"cell": {"a": 5.571, "b": 8.365, "c": 6.518}, "sites": [["Mn", "4a", 0, 0, 0], ["Cr", "4c", 0, 0.3584, 0.25], ["O", "8f", 0, 0.2457, 0.0475], ["O", "8g", 0.2502, 0.4713, 0.25]], "relaxed_in": "r²SCAN+U (U = 1.7 eV on Mn and 1 eV on Cr)", "starting_structure": "a measured one from the Crystallography Open Database"}, "ground_state": {"method": "r²SCAN+U", "program": "dft", "energy_above_hull_meV_per_atom": 68, "magnetic_order": "ferromagnetic"}, "notes_on_the_results": {"notes": ["Every transition is moved up by 0.76 eV, which makes the least direct gap 1.41 eV, as in HSE06. That is also its band gap.", "The transition across r²SCAN+U's least direct gap, at the zone-boundary point k = (0, 1, 0), is weak: its Kane energy 2|p|²/m is 0.26 eV, as a mean over polarisations (0.79 along a, 0.00 along b and 0.00 along c). The first transition at that point whose mean Kane energy is 1 eV or more lies 2.89 eV higher.", "Some polarisation reaches 1 per μm at 1.42 eV, and at 1.75 eV all of them do, a spread of 0.34 eV. By axis, it is first reached at 1.42 eV along a, 1.68 eV along b and 1.75 eV along c.", "Up to 8 eV, the mean ε₂, smoothed, has peaks of 5.6 at 2.7 eV, 7.3 at 4.8 eV and 4.9 at 6.6 eV.", "Light of 589 nm lies above the direct gap, so the index there is the real part of a complex one, which we haven't tested and which can change fast with the wavelength. The mean index doesn't rise from 656 nm to 486, where it is 3.00 and 2.64, so it has no Abbe number.", "Sunlight (AM1.5G) offers 32.5 mA/cm² above the band gap of 1.41 eV, of which a film 500 nm thick on a mirror, with no reflection at its front, absorbs 29.5. With only the radiative loss of a perfect absorber with that gap, a film's efficiency would be 30.1%. That is as uncertain as the absorption near the edge.", "The shift exceeds the gap that it corrects, so the strength of the absorption near the edge is uncertain. Where that absorption is strong, the index is uncertain too, even at long wavelengths. In a magnet one shift for all transitions is crude, and those within an ion's own shell, which colour many such crystals, are missing.", "The remaining notes are on the crystal's structure and ground state.", "Another structure of this formula, one built by analogy with a form of MnMoO₄, in space group P2/c, lies 22 meV per atom below the crystal."]}, "run_times": {"this_property": ["HSE06 single point (12 atoms, 48 k-points, spin-polarised): 32 s on 16 vCPUs (AMD EPYC).", "r²SCAN+U single point with independent-particle optics, 2 runs (12 atoms, 240 k-points, spin-polarised): 30 s (1 k-point for the optics, 36 empty bands) and 7.1 min (55 empty bands) on 4 vCPUs (AMD EPYC).", "Together these used 39 vCPU-minutes."]}}